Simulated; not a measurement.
{"material": "amorphous Hf₆₁Ti₁₉Si₁₂Ta₈ oxide", "family": "amorphous high-κ oxides", "design": {"base": "Hf", "second": "Ta", "second_percent": 8, "third": "Si", "third_percent": 12, "fourth": "Ti", "fourth_percent": 19, "nitrogen": 0}, "nominal_atomic_percent": {"Hf": 20.07, "O": 67.11, "Si": 3.95, "Ta": 2.63, "Ti": 6.25}, "method": "One cell of this glass, which learned potentials quenched from the melt and DFT then relaxed. One cell's values scatter about the glass's. Springs kept the hot anions from pairing. So fast a quench leaves more disorder than a real glass has, and the composition may really crystallise or unmix. VASP then calculated the cells in r²SCAN+rVV10 at one k-point, without spin. A cell counts as relaxed if no force is over 0.15 eV/Å. A learned potential proposes how the ions follow a strain or a field, and directions in which it slides are pinned. That can leave one cell's modulus a fifth too high. The moduli are Voigt's averages, an upper bound. Neighbours are counted within 1.32 times the cation's usual distance to its three nearest anions, and their means are over the cations. The mean bond length averages each kind of bond's median. The formation energy is from the elements' crystals and molecules, whose runs had their own cutoff and k-meshes, with no correction. The electrons' responses are plain r²SCAN's. The spectrum is of independent electrons on a finer mesh, with the empty bands raised by HSE06's shift. Tauc's line is fitted where α is 30,000 to 200,000 per cm, and no gap is given where it ends well below the cells' lowest transitions. The index is at 633 nm, from ε∞ in a finite field, with that spectrum's dispersion.", "check_against_measurements": {"summary": "Against measurements on dense films and bulk glasses of oxides and oxynitrides, this method's mean error, and its root-mean-square error in a change, were: density 1% low and 5% (45 cases); Young's modulus 18% low and 21% (29 cases); index 1% high and 3% (34 cases); dielectric constant κ 3% low and 37% (76 cases); Tauc gap 13% low and 23% (31 cases, and 1 with no value). Over amorphous materials of all sorts, they were 1% high and 2% for 50 bond lengths, and 1% high and 13% for 53 coordination numbers. No formation energy or thermal conductivity was compared.", "properties": {"density": {"bar": "met", "least_change_taken_as_resolved": "12%"}, "Young's modulus": {"bar": "missed, with an error in a change of 21% (23% among films), against a bar of 11% and 64% for predicting no change", "least_change_taken_as_resolved": "26%"}, "refractive index": {"bar": "missed, with an error in a change of 4.1% among films, against a bar of 3.5% and 19% for predicting no change", "least_change_taken_as_resolved": "7%"}, "dielectric constant κ": {"bar": "missed, with an error in a change of 37% (45% among films), against a bar of 15% and 90% for predicting no change", "least_change_taken_as_resolved": "57%"}, "Tauc gap": {"bar": "missed, with an error in a change of 23%, against a bar of 9% and 39% for predicting no change", "least_change_taken_as_resolved": "26%"}, "mean bond length": {"bar": "missed, with an error in a change of 2.7% among films, against a bar of 2% and 22% for predicting no change", "least_change_taken_as_resolved": "4%"}, "mean coordination number": {"bar": "missed, with an error in a change of 13% (15% among films), against a bar of 10% and 69% for predicting no change", "least_change_taken_as_resolved": "17%"}}}, "atoms_in_the_cell": {"Hf": 20, "O": 65, "Si": 4, "Ta": 2, "Ti": 6}, "density_g_per_cm3": 7.519, "youngs_modulus_gpa": 126.771, "mean_coordination": 5.938, "mean_bond_length_angstrom": 2.026, "formation_energy_ev_per_atom": -3.511, "bulk_modulus_gpa": 122.701, "shear_modulus_gpa": 47.737, "failures": [], "structure_from_the_learned_potential": {"cubic_cell_side_angstrom": 10.626, "positions_angstrom": {"Hf": [[4.67, 3.191, 2.051], [5.371, 10.054, 1.595], [0.208, 9.988, 8.614], [4.134, 3.767, 5.456], [2.305, 0.336, 2.449], [6.269, 8.09, 9.088], [0.526, 6.939, 7.596], [1.015, 5.754, 0.524], [8.547, 5.732, 8.832], [2.761, 1.25, 7.723], [8.905, 2.091, 8.342], [9.579, 5.444, 3.166], [2.971, 9.342, 5.341], [5.914, 0.528, 6.9], [10.345, 2.074, 0.819], [6.016, 7.158, 4.483], [0.198, 1.047, 5.68], [10.128, 4.25, 6.187], [7.271, 3.073, 4.832], [7.936, 7.326, 1.2]], "O": [[3.653, 4.495, 0.89], [1.175, 4.993, 7.185], [5.866, 5.413, 5.587], [3.083, 3.441, 3.531], [4.363, 4.284, 7.581], [10.507, 6.165, 9.458], [8.946, 2.517, 6.206], [9.385, 0.602, 2.031], [2.224, 7.057, 3.492], [9.198, 3.775, 2.013], [6.135, 0.593, 0.219], [4.048, 10.542, 6.457], [6.576, 3.511, 1.652], [2.699, 2.874, 9.032], [8.722, 8.863, 2.283], [1.232, 2.216, 2.316], [2.401, 7.272, 0.643], [4.155, 1.243, 2.01], [6.504, 9.874, 3.159], [1.485, 8.221, 8.762], [7.801, 1.723, 3.574], [0.95, 4.785, 2.518], [9.474, 0.345, 7.343], [8.474, 2.684, 10.506], [2.284, 5.337, 9.421], [9.416, 6.002, 7.008], [0.974, 0.395, 0.888], [5.216, 2.985, 10.156], [0.609, 3.761, 10.588], [0.759, 2.311, 7.38], [10.209, 1.166, 9.596], [7.256, 0.056, 5.517], [2.954, 5.349, 5.286], [6.986, 1.495, 8.539], [7.667, 8.074, 5.272], [4.874, 7.313, 2.713], [5.219, 5.914, 9.307], [3.475, 9.505, 0.982], [1.416, 10.444, 6.811], [6.934, 9.491, 7.77], [4.639, 0.975, 8.612], [7.293, 4.228, 8.054], [3.605, 9.554, 3.398], [0.277, 5.852, 4.789], [4.592, 8.103, 5.397], [6.964, 6.786, 7.72], [9.77, 3.914, 8.367], [7.689, 6.328, 2.94], [1.69, 0.354, 4.383], [9.868, 8.541, 7.38], [2.168, 10.516, 9.27], [0.562, 3.094, 4.664], [8.111, 7.503, 9.796], [9.571, 10.236, 4.837], [4.322, 8.614, 9.017], [1.21, 9.102, 2.436], [10.155, 9.103, 10.341], [3.066, 2.309, 6.098], [8.633, 4.572, 4.742], [5.911, 2.431, 6.166], [6.271, 8.456, 0.58], [7.921, 5.279, 0.228], [5.492, 3.505, 3.892], [1.773, 7.656, 5.97], [10.013, 6.647, 1.511]], "Si": [[5.756, 1.564, 9.634], [1.839, 6.393, 4.893], [7.94, 3.812, 0.926], [1.48, 3.449, 3.326]], "Ta": [[3.979, 4.476, 9.6], [10.324, 9.587, 1.478]], "Ti": [[5.966, 5.254, 7.486], [2.828, 8.868, 9.873], [8.384, 9.312, 6.333], [1.114, 3.842, 8.705], [3.22, 7.914, 2.282], [8.13, 10.595, 3.592]]}}, "structure_relaxed_by_dft": {"cubic_cell_side_angstrom": 10.585, "positions_angstrom": {"Hf": [[4.639, 3.194, 2.038], [5.34, 10.011, 1.628], [0.192, 9.952, 8.59], [4.123, 3.735, 5.429], [2.305, 0.338, 2.433], [6.222, 8.036, 9.054], [0.537, 6.913, 7.572], [1.028, 5.723, 0.527], [8.515, 5.707, 8.788], [2.756, 1.241, 7.699], [8.863, 2.089, 8.314], [9.54, 5.44, 3.157], [2.97, 9.307, 5.316], [5.894, 0.524, 6.892], [10.298, 2.05, 0.822], [6.017, 7.133, 4.436], [0.208, 1.04, 5.655], [10.085, 4.228, 6.158], [7.247, 3.027, 4.821], [7.894, 7.304, 1.177]], "O": [[3.589, 4.505, 0.892], [1.173, 4.967, 7.146], [5.866, 5.374, 5.533], [3.069, 3.442, 3.519], [4.341, 4.299, 7.551], [10.472, 6.143, 9.425], [8.901, 2.499, 6.185], [9.362, 0.577, 2.035], [2.24, 6.997, 3.467], [9.177, 3.756, 2.005], [6.129, 0.6, 0.261], [4.033, 10.518, 6.433], [6.541, 3.528, 1.647], [2.707, 2.882, 8.99], [8.669, 8.828, 2.294], [1.237, 2.207, 2.289], [2.391, 7.264, 0.617], [4.147, 1.244, 2.014], [6.47, 9.79, 3.191], [1.477, 8.204, 8.733], [7.748, 1.708, 3.519], [0.939, 4.774, 2.508], [9.427, 0.339, 7.316], [8.434, 2.666, 10.465], [2.267, 5.342, 9.368], [9.383, 5.984, 6.971], [0.96, 0.36, 0.891], [5.186, 2.985, 10.139], [0.615, 3.738, 10.55], [0.735, 2.303, 7.36], [10.177, 1.165, 9.559], [7.245, 0.089, 5.508], [2.963, 5.334, 5.294], [6.951, 1.483, 8.52], [7.647, 8.057, 5.24], [4.872, 7.305, 2.676], [5.212, 5.924, 9.288], [3.461, 9.49, 0.973], [1.411, 10.398, 6.792], [6.902, 9.444, 7.736], [4.613, 0.958, 8.61], [7.274, 4.192, 8.018], [3.619, 9.529, 3.377], [0.284, 5.818, 4.773], [4.583, 8.065, 5.372], [6.937, 6.757, 7.664], [9.735, 3.906, 8.337], [7.64, 6.309, 2.922], [1.691, 0.35, 4.363], [9.829, 8.503, 7.352], [2.141, 10.504, 9.25], [0.551, 3.066, 4.638], [8.072, 7.471, 9.736], [9.551, 10.198, 4.814], [4.29, 8.605, 8.947], [1.242, 9.039, 2.449], [10.081, 9.056, 10.303], [3.019, 2.301, 6.067], [8.595, 4.54, 4.707], [5.86, 2.43, 6.163], [6.238, 8.436, 0.566], [7.911, 5.266, 0.228], [5.473, 3.455, 3.873], [1.766, 7.631, 5.941], [9.983, 6.656, 1.504]], "Si": [[5.734, 1.555, 9.628], [1.844, 6.362, 4.877], [7.913, 3.798, 0.929], [1.468, 3.435, 3.307]], "Ta": [[3.968, 4.481, 9.563], [10.297, 9.505, 1.488]], "Ti": [[5.958, 5.229, 7.419], [2.814, 8.859, 9.834], [8.356, 9.281, 6.327], [1.108, 3.827, 8.67], [3.201, 7.884, 2.259], [8.1, 10.539, 3.582]]}}, "run_times": ["melt and quench on the learned potential PET-MAD-S 1.6 (with VASP's single points, to correct its pressure), 6 runs (97 to 104 atoms): 6,436 to 11,162 s each on 4 vCPUs (AMD EPYC).", "r²SCAN+rVV10 relaxation in VASP, 6 runs (97 to 104 atoms): 261 to 1,583 s each on 16 vCPUs (AMD EPYC, Intel Xeon).", "r²SCAN response to a field in VASP, 4 runs (97 to 104 atoms): 1,526 to 2,731 s each on 16 vCPUs (AMD EPYC).", "r²SCAN+rVV10 force constants in VASP, 4 runs (97 to 104 atoms): 687 to 2,316 s each on 16 vCPUs (AMD EPYC).", "r²SCAN+rVV10 elastic constants in VASP, 6 runs (97 to 104 atoms): 883 to 2,524 s each on 16 vCPUs (AMD EPYC, Intel Xeon).", "HSE06 levels in VASP, 4 runs (97 to 104 atoms): 162 to 345 s each on 16 vCPUs (AMD EPYC, Intel Xeon).", "r²SCAN optical spectrum in VASP, 4 runs (97 to 104 atoms): 506 to 895 s each on 16 vCPUs (AMD EPYC, Intel Xeon)."]}